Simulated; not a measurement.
{"defect": "F in place of O", "place": "2.0 Å from the electrode's outer plane at interface 1", "stack": "amorphous Al₂O₃ between TaN(001) electrodes", "series": ["F in place of O, in a stack of amorphous Al₂O₃ between TaN(001) electrodes, by its depth", "Impurities in place of O at interface 1, in a stack of amorphous Al₂O₃ between TaN(001) electrodes, by the element", "F in place of O at the interface, for amorphous Al₂O₃ between electrodes, by the electrode"], "model": "The clean cell has 315 atoms and an area of 126 Å², with sides of 11.2 and 11.2 Å. It repeats the electrode and the oxide with no vacuum, so it's a shorted capacitor with two interfaces, whose outer planes of metal are 17.7 Å apart. The electrode is 5 atomic planes of stoichiometric rock-salt TaN(001). It has r²SCAN's lattice. The oxide has its exact formula, with no further oxygen for the electrode. So thin a glass lies partly in layers along the electrodes. The learned potential PET-MAD melted the oxide and cooled it over 19 ps to its bulk's density, with springs that kept the electrode whole and the layers from mixing. r²SCAN took one of 2 such stacks, in which less space charge was frozen than in the lowest, tried 14 local disturbances on it (none of the last round lowered it by over 0.06 eV), and relaxed its atoms and period. It is one model, and a real interface has many structures. A barrier comes from a straight line through the oxide's inner potentials, extended towards the metal, though in a glass they can bend. ", "method": "Plane-wave PAW DFT, with waves that fade out about a cutoff of 510 eV and end at 561, a shifted 2×2×1 k-mesh and 0.2 eV of Gaussian smearing, extrapolated to none. The meta-GGA r²SCAN relaxed all the atoms. The screened hybrid HSE06, the meta-GGA LAK and the GGA PBEsol are single points on its structures. Each functional's last run had a search for lower electronic states, and a free spin unless a note says otherwise. A hybrid gives the oxide the widest gap of these, and is the least suited to the metal. The learned potential PET-MAD relaxed 14 starts at this site. r²SCAN relaxed 3 of the resulting forms. Before r²SCAN's lowest form was chosen, another learned potential relaxed 64 distortions of the best so far, and r²SCAN relaxed 1 of the new forms that it gave. The lattice is the clean stack's. Every formation energy includes r²SCAN's step to a 4×4×1 mesh, which is +0.04 eV. The oxide's band edges are its bulk's in the same functional, lined up by the potential at its inner atoms. A glass's lie in the tails of its bands. The cell is neutral, so any charge on the defect comes from the electrodes, whose Fermi level sets it. Every value is for this cell's 8.0 × 10¹³ defects per cm², with no correction to a lone defect. Inside the oxide that density favours smaller charges, lowers a positive defect's levels and raises a negative one's. No value has vibrations or temperature.", "known_errors": "Against 10 measured barriers for electrons, in stacks with stoichiometric interfaces, HSE06 was 1.34 eV off on average (42% of their size), mostly too low. That failed our check, as it did no better between like cases than predicting no change. Against 8 measured barriers for electrons, in stacks with oxidised interfaces, HSE06 was 0.80 eV off on average (25% of their size), mostly too low. That failed our check, as it did no better between like cases than predicting no change. A defect's shift of the barrier had the measured sign in 9 of 9 cases in HSE06, as a median over sites, though 7 of those medians were under 0.1 eV. No formation energy or size of a shift was checked. Where this model's barriers differ from a real gate's, a defect inside the oxide can take another charge there, and its energy differs by about its charge times that. In r²SCAN, doubling the cell's area (at one k-point) lowered the formation energies of charged defects inside the oxide by 0.07 to 0.21 eV in HfO₂ (four cases, averaging 3.5% of their mean size) and by 0.4 to 0.5 eV in SiO₂ (three, 23%). It moved two in amorphous Al₂O₃ by −0.1 and +0.7 eV, the second of which had rebuilt the small cell's glass, and two at an interface by up to 0.06 eV. A harder search, from other random starts, agreed within 0.02 eV in 22 of 23 sampled cases, and lowered one O vacancy in a glass by 1.4 eV (23%). Both used only PET-MAD. Further starts from another learned potential lowered 5 of 50 cases by over 0.1 eV, by a median of 0.4 eV (19%) and up to 4.8, and the method says whether this case had those. No search annealed, so a lower form can still be missed, above all in a glass.", "notes": ["The clean oxide has filled states of its own in its gap, 1.7 eV under the Fermi level in r²SCAN."], "conventions": "A formation energy exchanges atoms with F₂ molecules and O₂ molecules. Edges and peaks count from the Fermi level, and the near atoms' places from the defect, with z rising through the oxide from interface 1 to 2. The barrier runs from the Fermi level to the oxide's conduction edge. The bands' shift fades towards a far electrode because the two are shorted. The barrier's shift follows that of the bands back to the nearer interface, and a positive one raises the electrode's effective work function. A peak is one in the density of Kohn–Sham states on the oxide's atoms near the defect, between −5 and +2.8 eV, and isn't a charge transition level. An orbital of both spins that lay wholly on those atoms would count as two states.", "the_site_in_the_clean_stack_in_r²SCAN": [{"atom": "O191", "bonds_angstrom": ["Al 1.80", "Al 1.95", "Ta 2.12"], "bader_charge": -1.61}], "formation_energy_eV": {"HSE06": 0.7, "LAK": 0.75, "r²SCAN": 0.8, "PBEsol": 0.95}, "shift_of_that_barrier_eV": {"HSE06": -0.22, "LAK": -0.22, "r²SCAN": -0.22, "PBEsol": -0.2}, "agreement_of_the_functionals": {"formation_energy": "the same sign in all, with a spread of 0.25 eV, or 31% of its mean size", "shift_of_the_barrier": "the same sign in all, with a spread of 0.02 eV, or 9% of its mean size"}, "relaxed_structure": {"r²SCAN": {"bonds_angstrom": {"F316": {"Al175": 1.78, "Ta124": 2.27}}, "largest_move_of_a_host_atom_angstrom": {"within 5 Å": 0.36, "beyond": 0.07}, "near_atoms_angstrom": {"F316": [0.0, 0.0, 0.0], "Al175": [-1.29, 0.83, 0.9], "Ta124": [0.09, -0.22, -2.25], "Al249": [2.57, 0.28, -0.1], "O190": [-2.01, -0.66, 1.54], "O144": [2.17, 0.39, 1.67], "N113": [-0.29, 1.91, -1.99], "O276": [-0.49, 1.8, 2.06], "Al169": [-1.06, -2.23, 1.44], "N121": [-1.98, -0.76, -2.03], "O212": [0.76, -2.39, 1.68], "N120": [0.62, -2.38, -1.77], "O148": [-2.53, 1.71, 0.04], "N112": [2.29, 0.2, -2.02], "O265": [2.3, 2.14, -0.02], "Al194": [1.69, -1.07, 2.44], "O228": [2.93, -1.52, 0.03]}}}, "other_minima_without_the_electronic_search": {"r²SCAN": [{"eV_higher": 0.12, "bonded_to": "one Al and one Ta"}]}, "electrons": {"HSE06": {"oxide_edges_nearest_the_defect_in_the_clean_stack_eV": {"valence": -4.77}, "those_edges_as_the_layer_of_defects_shifts_them_eV": {"valence": -4.93, "conduction": 0.51}, "peaks_that_it_adds_in_that_gap": "none found", "bader_electrons_gained_by_the_electrode": 0.57, "bader_charges": {"F316": -0.91, "Al175": 2.58, "Ta124": 2.0}, "their_changes_from_the_clean_stack": {"Al175": 0.01, "Ta124": -0.14}, "spin_on_the_near_atoms_muB": 0.0, "shift_of_the_oxide's_bands_eV_by_distance_from_that_interface": {"4 Å": -0.17, "7 Å": -0.15, "10 Å": -0.1, "12 Å": -0.07, "14 Å": -0.05}}, "LAK": {"oxide_edges_nearest_the_defect_in_the_clean_stack_eV": {"valence": -4.11}, "those_edges_as_the_layer_of_defects_shifts_them_eV": {"valence": -4.27, "conduction": 0.21}, "peaks_that_it_adds_in_that_gap": "none found", "bader_electrons_gained_by_the_electrode": 0.57, "bader_charges": {"F316": -0.92, "Al175": 2.59, "Ta124": 2.06}, "their_changes_from_the_clean_stack": {"Al175": 0.01, "Ta124": -0.15}, "spin_on_the_near_atoms_muB": 0.0, "shift_of_the_oxide's_bands_eV_by_distance_from_that_interface": {"4 Å": -0.17, "7 Å": -0.15, "10 Å": -0.1, "12 Å": -0.07, "14 Å": -0.05}}, "r²SCAN": {"oxide_edges_nearest_the_defect_in_the_clean_stack_eV": {"valence": -3.94}, "those_edges_as_the_layer_of_defects_shifts_them_eV": {"valence": -4.1, "conduction": 0.28}, "peaks_that_it_adds_in_that_gap": "none found", "bader_electrons_gained_by_the_electrode": 0.56, "bader_charges": {"F316": -0.91, "Al175": 2.58, "Ta124": 1.97}, "their_changes_from_the_clean_stack": {"Al175": 0.01, "Ta124": -0.13}, "spin_on_the_near_atoms_muB": 0.0, "shift_of_the_oxide's_bands_eV_by_distance_from_that_interface": {"4 Å": -0.16, "7 Å": -0.15, "10 Å": -0.1, "12 Å": -0.07, "14 Å": -0.05}}, "PBEsol": {"oxide_edges_nearest_the_defect_in_the_clean_stack_eV": {"valence": -3.54, "conduction": 0.08}, "those_edges_as_the_layer_of_defects_shifts_them_eV": {"valence": -3.68, "conduction": -0.07}, "peaks_that_it_adds_in_that_gap": "none found", "bader_electrons_gained_by_the_electrode": 0.52, "bader_charges": {"F316": -0.89, "Al175": 2.53, "Ta124": 1.87}, "their_changes_from_the_clean_stack": {"Al175": 0.01, "Ta124": -0.11}, "spin_on_the_near_atoms_muB": 0.0, "shift_of_the_oxide's_bands_eV_by_distance_from_that_interface": {"4 Å": -0.15, "7 Å": -0.13, "10 Å": -0.09, "12 Å": -0.06, "14 Å": -0.04}}}, "run_times": ["search of the defect's forms with the learned potential PET-MAD (315 atoms): 220 s on 16 vCPUs (Intel Xeon).", "relaxation with r²SCAN, 5 runs (315 atoms): 122 to 1,438 s each on 16 vCPUs (AMD EPYC, Intel Xeon, Intel Xeon Platinum 8488C).", "single point with r²SCAN, 4 runs (315 atoms): 349 to 766 s each on 32 vCPUs (AMD EPYC, Intel Xeon).", "relaxations with a learned potential, and not DFT (315 atoms): 18 s on one shared H100.", "single point with HSE06 (315 atoms): 207 s on one H200.", "single point with HSE06 (315 atoms): 245 s on one H100.", "single point with LAK, 2 runs (315 atoms): 772 to 1,245 s each on 32 vCPUs (AMD EPYC).", "single point with PBEsol, 2 runs (315 atoms): 414 to 1,032 s each on 32 vCPUs (AMD EPYC, Intel Xeon)."]}